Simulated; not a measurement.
{"formula": "AuVS2", "space_group": "P6_3/mmc", "property": "a calculation that gave no result", "of": {"calculation": "the electrons' response", "settings": {"functional": "hse06"}}, "method": {"name": "the electrons' response in HSE06, for the crystal as relaxed in r²SCAN", "program": "dft"}, "notes": ["The remaining notes are on the crystal's structure and ground state.", "r²SCAN can choose the wrong magnetic order, or give one to a crystal that really has none."], "caution": "The crystal's structure or ground state is in some doubt; see the notes after the results.", "structure": {"cell": {"a": 3.252, "c": 14.995}, "sites": [["Au", "2a", 0, 0, 0], ["V", "2c", "1/3", "2/3", 0.25], ["S", "4e", 0, 0, 0.1552]], "relaxed_in": "r²SCAN", "starting_structure": "a calculated one from the Alexandria database"}, "ground_state": {"method": "r²SCAN", "program": "dft", "energy_above_hull_meV_per_atom": 0, "magnetic_order": "antiferromagnetic"}, "notes_on_the_results": {"notes": ["The electrons, or their response, did not reach self-consistency.", "The remaining notes are on the crystal's structure and ground state.", "In its magnetic order, a distortion strains the crystal by up to 0.4% and shifts atoms by up to 0.02 Å, which is averaged out in the structure that is given.", "Calculated moments can open a gap as narrow as this crystal's in one that is really a metal, as r²SCAN's do in TaSe₂, though a real gap may also be wider."]}, "run_times": {"this_calculation": ["HSE06 single point (16 atoms, 30 k-points, spin-polarised): 28 s on 16 vCPUs (AMD EPYC).", "HSE06 DFPT permittivity and Born charges with their ground state, stopped by an error, 2 runs (16 atoms, 30 k-points, spin-polarised): 8.7 to 11 min each on 32 vCPUs (AMD EPYC).", "Together these used 11 vCPU-hours."]}}